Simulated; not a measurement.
{"formula": "AuIrTe2", "space_group": "R-3m", "property": "electric field gradients and quadrupole couplings", "method": {"name": "r²SCAN+rVV10", "program": "dft", "known_error": "These runs use's own PAW data, which differ from the ground state's."}, "notes": ["The gradients are for atoms at rest. Vzz is the tensor's principal value of largest size. A coupling is the size of eQVzz/h, for the isotope's tabulated quadrupole moment Q (Stone, IAEA, INDC(NDS)-0833, 2021).", "Spin–orbit coupling is left out, which can move the gradients at and beside Au, Ir and Te. In our tests it moved some heavy elements' by next to nothing, and Bi's in Bi₂Se₃ by over half.", "The remaining notes are on the crystal's structure and ground state.", "Without spin–orbit coupling, a narrow gap in r²SCAN+rVV10 of a compound of Sb, Te, Hg or Tl can be too wide as well as too narrow.", "With spin–orbit coupling a gap in r²SCAN+rVV10 is usually too narrow, so it needn't be nearer the real one than the gap without."], "values": {"sites": {"Au": {"Vzz_1e21_V_per_m2": -44.5, "asymmetry": 0.0, "Vzz_axis": "along c (towards a neighbouring Te)", "isotope": "197Au", "quadrupole_coupling_size_MHz": 588, "highest_NQR_line_MHz": 294}, "Ir": {"Vzz_1e21_V_per_m2": 16.3, "asymmetry": 0.0, "isotope": "191Ir", "quadrupole_coupling_size_MHz": 323, "highest_NQR_line_MHz": 161}, "Te": {"Vzz_1e21_V_per_m2": 7.58, "asymmetry": 0.0}}}, "structure": {"cell": {"a": 3.989, "c": 23.327}, "sites": [["Au", "3a", 0, 0, 0], ["Ir", "3b", 0, 0, 0.5], ["Te", "6c", 0, 0, 0.1105]], "relaxed_in": "r²SCAN+rVV10", "starting_structure": "a calculated one from the Alexandria database"}, "ground_state": {"method": "r²SCAN+rVV10", "program": "dft", "energy_above_hull_meV_per_atom": 124, "magnetic_order": "none"}, "notes_on_the_results": {"notes": ["By Löwdin's projections in the DFT code, Au's d orbitals hold 9.77 electrons, and dxy + dx²−y² − (dxz + dyz)/2 − dz² is +0.18, with z along the axis of Vzz. These counts move charge from anions to cations, so they compare only between sites with like neighbours, and to about 0.03 electron. A positive imbalance makes Vzz more positive, but uneven p orbitals, which aren't counted, often outweigh it.", "The gradient at Au is less sure than the known error says. Those of linear gold(I) were 11 to 38% too small, and those of square-planar gold(III) up to 1.9 mm/s off, most of all where the measured one is near zero.", "The gradient at Ir is less sure than the known error says.", "The remaining notes are on the crystal's structure and ground state.", "Spin–orbit coupling takes the ground state's density of states at the Fermi level from 0.00 to 0.02 per eV per atom."]}, "run_times": {"this_property": ["r²SCAN+rVV10 single point with electric field gradients (4 atoms, 432 k-points): 9 s on 4 vCPUs (Intel Xeon).", "r²SCAN+rVV10 single point (4 atoms, 432 k-points): 11 s on 4 vCPUs (AMD EPYC).", "Together these used 80 vCPU-seconds."]}}